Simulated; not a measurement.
{"property": "hyperfine couplings of a paramagnetic defect, as ESR and ENDOR would see them", "host": "wurtzite AlN", "formula": "AlN", "defect": "an interstitial Al", "symbol": "Al_i", "charge": 0, "spin_S": "1/2", "method": "Every coupling is calculated by DFT, and not measured, in the plane-wave PAW program VASP 6.6.1 (a patched build), with the tensors as in Szász, Hornos, Marsman and Gali (Phys. Rev. B 88, 075202). Each is under its method's name: the screened hybrid HSE06; DD-PBE0, an unscreened hybrid with a share of 1/ε∞ = 0.236 of exact exchange (with ε∞ from r²SCAN in our DFT code); the meta-GGA r²SCAN; or the GGA PBEsol. With less exact exchange a trapped carrier tends to spread further. The cell has 160 sites, on r²SCAN's lattice from our DFT code, with the Γ point alone, a cutoff of 400 eV and the PAW files Al_GW and N. The starting structure and the spin came from an earlier search over sites, shapes and spins, in r²SCAN and HSE06 in our DFT code. HSE06 relaxed it at that spin, aiming at forces under 0.05 eV/Å. Each method was then made self-consistent at that one structure and spin, from HSE06's orbitals. To show the one k-point's error, which is probably smaller in the hybrids, PBEsol was also run on a 2×2×2 Monkhorst–Pack mesh. The contact term includes VASP's perturbative term for the core's polarisation at N, which VASP finds with a GGA's potential in every method. It leaves out the frozen core's polarisation at Al. The calculation is scalar-relativistic, with no spin–orbit coupling, and so has no g shift and no orbital term. It has no vibrations either. Nuclear spins, moments and abundances are from EasySpin's table, after Stone (IAEA INDC(NDS)-0658 and 0650).", "lab_check": "For nuclei other than transition-metal guests' own, the method passed its check against 73 measured couplings of 45 centres: HSE06's median error in a coupling's size was 7%, with 65 within 30%. DD-PBE0's was 7%, r²SCAN's 10% and PBEsol's 19%. HSE06's median error in 16 measured quadrupole couplings' sizes was 8%, and 58 of 71 centres had the point group of their source's model. Signs weren't checked, and many of the measured values were read from abstracts or from others' tables. Another 8 measured centres have no finished calculation.", "known_error": "In tests in HSE06 on a few centres, the largest coupling of the atom with the most spin changed by up to 7% in a cell twice as large (5 centres, in SiC, AlN, Si₃N₄ and HfO₂), by up to 3% with a higher cutoff and finer grids (9 centres), and by under 1% when relaxed further (10). In the first two of those tests, weaker couplings changed by up to 11% and 6%. All of those were at the Γ point. For five more centres in smaller cells of InGaZnO₄, In₂O₃ and ZnO, three of them at a mean-value point, the higher cutoff and finer grids changed none by over 4%. In narrower gaps the spin reaches further, and the errors are larger: for Se⁺ in Si, in PBEsol, 512 sites on a mesh changed the nearest Si's coupling by about 20%, and a weaker one by over a factor of two. Each PAW file was tested on a few small radicals or free ions, against all-electron X2C in PySCF in the same functional, with the coupling's operator by our own code. Each isotope below has VASP's error in a for the worst test with s-like spin, and for the worst with pure p or d spin, whose a comes from polarisation alone, where there was such a test. Those errors are percentages of the all-electron HSE06 value, and a positive one lies on the side away from zero. With p or d spin, much of r²SCAN's and PBEsol's difference from HSE06 in a is this error in the core's treatment, so b and the atoms' spins compare the functionals more fairly. The field gradients weren't tested in that way. Quadrupole couplings of B, Zn, Ga, Ge and In may be somewhat off. Searching 47 defects again, with three times the random moves, found a state that was over 0.1 eV lower at 5 of their 154 stable charges (3%), all in oxides.", "definitions": "Couplings are for H = S·A·I, with the state's whole spin S, and include the sign of the isotope's magnetic moment. The isotropic part a is the contact term. The axial part b is half of the dipolar principal value of largest size, so an axial tensor has a + 2b along its axis and a − b across it. At g = 2, 28.0 MHz splits a line by 1 mT. Vzz is the electric field gradient's principal value of largest size, and η is |Vxx − Vyy|/|Vzz|. In the methods other than HSE06, b and Vzz are from the principal values whose axes lie nearest to HSE06's. An atom's spin is the net spin, in electrons, of all the space that is nearer to it than to any other atom, so a vacancy's is shared among its neighbours. The parts by angular momentum are those within its PAW sphere, which misses much of a diffuse orbital and can take in some of a neighbour's. Places are in Å from the defect's middle. They and the axes are in the Cartesian frame of the primitive cell below. A small v is a vacancy.", "notes": ["The quadrupole coupling of Al may be somewhat too small, through its PAW file."], "structure_in_HSE06": {"in_words": "One Al lies between the sites, with 3 N at 1.85 to 2.00 Å and 6 Al at 2.30 to 2.57 Å. Of the host's other atoms, these have drawn together: Al–N from 3.08 to 2.11 Å. Of the host's other atoms, these have drawn apart: Al–N from 1.90 to 3.26 Å.", "atoms_as_element_x_y_z_spin": ["Al 0.00 0.00 0.00 0.16", "N 0.00 1.22 1.39 0.07", "N -1.50 -1.19 0.57 0.03", "N 1.50 -1.19 0.57 0.03", "Al 0.00 1.34 -1.86 0.18", "Al 1.78 0.53 1.45 0.01", "Al -1.78 0.53 1.46 0.01", "Al -1.48 -1.26 -1.55 0.08", "Al 1.48 -1.25 -1.55 0.08", "Al 0.00 -2.27 1.20 0.00"]}, "spin_on_all_atoms_by_element": {"HSE06": {"Al": 0.65, "N": 0.35}, "DD-PBE0": {"Al": 0.65, "N": 0.35}, "r²SCAN": {"Al": 0.64, "N": 0.36}, "PBEsol": {"Al": 0.65, "N": 0.35}, "PBEsol on the mesh": {"Al": 0.64, "N": 0.36}}, "isotopes": {"²⁷Al": {"I": "5/2", "γ/2π_MHz/T": 11.103, "Q_barn": 0.1466, "natural_abundance_percent": 100.0, "tests_on_radicals": {"with s-like spin": {"all_electron_a_in_HSE06_MHz": 640, "VASP's_error_percent": {"HSE06": -1, "r²SCAN": -5, "PBEsol": 0}}, "with pure p spin": {"all_electron_a_in_HSE06_MHz": -118, "VASP's_error_percent": {"HSE06": 4, "r²SCAN": 11, "PBEsol": -4}}, "VASP's_error_in_b_in_HSE06_percent": 0}}, "¹⁴N": {"I": "1", "γ/2π_MHz/T": 3.078, "Q_barn": 0.02044, "natural_abundance_percent": 99.632, "tests_on_radicals": {"with s-like spin": {"all_electron_a_in_HSE06_MHz": 127, "VASP's_error_percent": {"HSE06": 2, "r²SCAN": 13, "PBEsol": 5}}, "with pure p spin": {"all_electron_a_in_HSE06_MHz": 26.2, "VASP's_error_percent": {"HSE06": 6, "r²SCAN": 67, "PBEsol": 22}}, "VASP's_error_in_b_in_HSE06_percent": 3}}}, "about_the_shells": "No symmetry was imposed on the runs. The approximate point group has those of the crystal's operations that keep the nearby atoms within 0.07 Å (0.2 Å in a flexible network, if its bonds match), and the main spins and their couplings within 15%, in HSE06 or on a mesh if one was run. Spins and tensors are averaged over it, since the supercell and its k-point often have less symmetry than the defect. Where they split like nuclei by more than that, the group found is too low. A shell is the nuclei of one element that lie about as far from the defect's middle and whose principal values match within about 5% of the largest, by symmetry or by chance. Its values are their mean, and its place, neighbours and axis are those of one of them. Only the defect's own atoms, those with the most spin and the most strongly coupled are given, and none that lies nearly as close to the defect's image in the next cell. The values are for one frozen structure, whose spin can be gathered on fewer atoms than ESR finds. A real centre that hops or tunnels between like distortions shows their average, and one on another of the host's sites may differ.", "approximate_point_group": "Cs", "shells": [{"nucleus": "²⁷Al", "count": 1, "role": "the defect's own", "place_Å": "0.00 0.00 0.00", "from_the_nearest_atom_with_the_most_spin_Å": 2.3, "neighbours": "3 N at 1.85 to 2.00 Å and 6 Al at 2.30 to 2.57 Å", "spin_on_each_atom": {"HSE06": 0.165, "DD-PBE0": 0.164, "r²SCAN": 0.159, "PBEsol": 0.154, "PBEsol on the mesh": 0.153}, "spin_in_its_sphere_in_HSE06": {"s": -0.002, "p": 0.038, "d": 0.028}, "isotropic_a_MHz": {"HSE06": -33.0, "DD-PBE0": -31.7, "r²SCAN": -49.4, "PBEsol": 17.4, "PBEsol on the mesh": 15.2}, "axial_b_MHz": {"HSE06": 21.7, "DD-PBE0": 21.6, "r²SCAN": 22.4, "PBEsol": 17.3, "PBEsol on the mesh": 17.5}, "principal_values_in_HSE06_MHz": [-59.5, -50.0, 10.4], "axis_of_b_in_HSE06": "0.00 0.85 0.53", "quadrupole_coupling_eQVzz/h_MHz": {"HSE06": -23.5, "DD-PBE0": -23.5, "r²SCAN": -22.7, "PBEsol": -22.1, "PBEsol on the mesh": -22.5}, "η_in_HSE06": 0.72}, {"nucleus": "²⁷Al", "count": 1, "role": "the one with the most spin in HSE06", "place_Å": "0.00 1.34 -1.86", "neighbours": "3 N at 1.89 to 1.94 Å and 1 Al at 2.30 Å", "spin_on_each_atom": {"HSE06": 0.176, "DD-PBE0": 0.175, "r²SCAN": 0.177, "PBEsol": 0.158, "PBEsol on the mesh": 0.162}, "spin_in_its_sphere_in_HSE06": {"s": 0.017, "p": 0.029, "d": 0.01}, "isotropic_a_MHz": {"HSE06": 155, "DD-PBE0": 155, "r²SCAN": 169, "PBEsol": 141, "PBEsol on the mesh": 164}, "axial_b_MHz": {"HSE06": 14.7, "DD-PBE0": 14.6, "r²SCAN": 15.3, "PBEsol": 12.0, "PBEsol on the mesh": 12.4}, "principal_values_in_HSE06_MHz": [185, 144, 137], "axis_of_b_in_HSE06": "0.00 0.30 0.95", "quadrupole_coupling_eQVzz/h_MHz": {"HSE06": -7.48, "DD-PBE0": -7.45, "r²SCAN": -7.51, "PBEsol": -7.04, "PBEsol on the mesh": -7.37}, "η_in_HSE06": 0.52}, {"nucleus": "²⁷Al", "count": 2, "place_Å": "1.48 -1.25 -1.55", "from_the_nearest_atom_with_the_most_spin_Å": 3.0, "neighbours": "4 N at 1.89 to 2.12 Å and 1 Al at 2.48 Å", "spin_on_each_atom": {"HSE06": 0.077, "DD-PBE0": 0.077, "r²SCAN": 0.078, "PBEsol": 0.067, "PBEsol on the mesh": 0.067}, "spin_in_its_sphere_in_HSE06": {"s": 0.004, "p": 0.017, "d": 0.011}, "isotropic_a_MHz": {"HSE06": 33.2, "DD-PBE0": 33.6, "r²SCAN": 37.1, "PBEsol": 33.4, "PBEsol on the mesh": 38.5}, "axial_b_MHz": {"HSE06": 8.59, "DD-PBE0": 8.57, "r²SCAN": 8.81, "PBEsol": 7.42, "PBEsol on the mesh": 7.38}, "principal_values_in_HSE06_MHz": [50.4, 24.7, 24.6], "axis_of_b_in_HSE06": "0.73 -0.47 -0.50", "quadrupole_coupling_eQVzz/h_MHz": {"HSE06": 12.3, "DD-PBE0": 12.3, "r²SCAN": 11.9, "PBEsol": 11.9, "PBEsol on the mesh": 11.9}, "η_in_HSE06": 0.03}, {"nucleus": "¹⁴N", "count": 1, "place_Å": "0.00 1.22 1.39", "from_the_nearest_atom_with_the_most_spin_Å": 3.26, "neighbours": "5 Al at 1.85 to 2.11 Å", "spin_on_each_atom": {"HSE06": 0.067, "DD-PBE0": 0.067, "r²SCAN": 0.069, "PBEsol": 0.065, "PBEsol on the mesh": 0.065}, "spin_in_its_sphere_in_HSE06": {"s": 0.01, "p": 0.033}, "isotropic_a_MHz": {"HSE06": 29.6, "DD-PBE0": 29.6, "r²SCAN": 30.0, "PBEsol": 28.8, "PBEsol on the mesh": 25.8}, "core's_part_of_a_in_HSE06_MHz": -2.06, "axial_b_MHz": {"HSE06": 2.79, "DD-PBE0": 2.8, "r²SCAN": 2.93, "PBEsol": 2.61, "PBEsol on the mesh": 2.69}, "principal_values_in_HSE06_MHz": [35.2, 26.9, 26.8], "axis_of_b_in_HSE06": "0.00 -0.25 0.97", "quadrupole_coupling_eQVzz/h_MHz": {"HSE06": -1.86, "DD-PBE0": -1.86, "r²SCAN": -1.81, "PBEsol": -1.66, "PBEsol on the mesh": -1.72}, "η_in_HSE06": 0.37}, {"nucleus": "¹⁴N", "count": 1, "place_Å": "0.00 -2.30 -2.12", "from_the_nearest_atom_with_the_most_spin_Å": 3.65, "neighbours": "4 Al at 1.85 to 1.90 Å", "spin_on_each_atom": {"HSE06": 0.066, "DD-PBE0": 0.066, "r²SCAN": 0.069, "PBEsol": 0.06, "PBEsol on the mesh": 0.059}, "spin_in_its_sphere_in_HSE06": {"s": 0.01, "p": 0.033}, "isotropic_a_MHz": {"HSE06": 29.6, "DD-PBE0": 29.5, "r²SCAN": 32.7, "PBEsol": 24.9, "PBEsol on the mesh": 27.7}, "core's_part_of_a_in_HSE06_MHz": -2.12, "axial_b_MHz": {"HSE06": 2.66, "DD-PBE0": 2.66, "r²SCAN": 2.84, "PBEsol": 2.39, "PBEsol on the mesh": 2.28}, "principal_values_in_HSE06_MHz": [35.0, 27.1, 26.9], "axis_of_b_in_HSE06": "0.00 0.79 0.61", "quadrupole_coupling_eQVzz/h_MHz": {"HSE06": -0.4, "DD-PBE0": -0.4, "r²SCAN": -0.41, "PBEsol": -0.31, "PBEsol on the mesh": -0.34}, "η_in_HSE06": 0.19}, {"nucleus": "¹⁴N", "count": 1, "place_Å": "0.00 3.21 -2.12", "from_the_nearest_atom_with_the_most_spin_Å": 1.89, "neighbours": "4 Al at 1.87 to 1.89 Å", "spin_on_each_atom": {"HSE06": 0.05, "DD-PBE0": 0.05, "r²SCAN": 0.052, "PBEsol": 0.048, "PBEsol on the mesh": 0.048}, "spin_in_its_sphere_in_HSE06": {"s": 0.008, "p": 0.024}, "isotropic_a_MHz": {"HSE06": 25.2, "DD-PBE0": 25.2, "r²SCAN": 26.9, "PBEsol": 25.0, "PBEsol on the mesh": 23.1}, "core's_part_of_a_in_HSE06_MHz": -1.4, "axial_b_MHz": {"HSE06": 1.92, "DD-PBE0": 1.93, "r²SCAN": 2.03, "PBEsol": 1.73, "PBEsol on the mesh": 1.75}, "principal_values_in_HSE06_MHz": [29.0, 23.4, 23.1], "axis_of_b_in_HSE06": "0.00 -0.67 0.74", "quadrupole_coupling_eQVzz/h_MHz": {"HSE06": 0.46, "DD-PBE0": 0.46, "r²SCAN": 0.45, "PBEsol": 0.41, "PBEsol on the mesh": 0.4}, "η_in_HSE06": 0.77}, {"nucleus": "²⁷Al", "count": 1, "place_Å": "0.00 3.21 -3.99", "from_the_nearest_atom_with_the_most_spin_Å": 2.83, "neighbours": "4 N at 1.87 to 1.91 Å", "spin_on_each_atom": {"HSE06": 0.008, "DD-PBE0": 0.008, "r²SCAN": 0.008, "PBEsol": 0.009, "PBEsol on the mesh": 0.01}, "spin_in_its_sphere_in_HSE06": {"s": 0.002, "p": 0.002, "d": 0.001}, "isotropic_a_MHz": {"PBEsol": 23.0, "PBEsol on the mesh": 14.4}, "axial_b_MHz": {"HSE06": 1.08, "DD-PBE0": 1.09, "r²SCAN": 1.17, "PBEsol": 1.05, "PBEsol on the mesh": 1.26}, "principal_values_in_HSE06_MHz": [20.2, 17.1, 16.9], "axis_of_b_in_HSE06": "0.00 0.44 0.90", "quadrupole_coupling_eQVzz/h_MHz": {"HSE06": -2.33, "DD-PBE0": -2.33, "r²SCAN": -2.27, "PBEsol": -2.33, "PBEsol on the mesh": -2.16}, "η_in_HSE06": 0.06}, {"nucleus": "¹⁴N", "count": 2, "place_Å": "1.50 -1.19 0.57", "from_the_nearest_atom_with_the_most_spin_Å": 3.82, "neighbours": "5 Al at 1.94 to 2.12 Å", "spin_on_each_atom": {"HSE06": 0.028, "DD-PBE0": 0.028, "r²SCAN": 0.029, "PBEsol": 0.026, "PBEsol on the mesh": 0.026}, "spin_in_its_sphere_in_HSE06": {"s": 0.005, "p": 0.01}, "isotropic_a_MHz": {"HSE06": 17.3, "DD-PBE0": 17.3, "r²SCAN": 19.0, "PBEsol": 15.6}, "core's_part_of_a_in_HSE06_MHz": -0.44, "axial_b_MHz": {"HSE06": 0.94, "DD-PBE0": 0.94, "r²SCAN": 0.97, "PBEsol": 0.77, "PBEsol on the mesh": 0.72}, "principal_values_in_HSE06_MHz": [19.2, 16.5, 16.3], "axis_of_b_in_HSE06": "0.53 -0.09 0.84", "quadrupole_coupling_eQVzz/h_MHz": {"HSE06": -0.35, "DD-PBE0": -0.35, "r²SCAN": -0.37, "PBEsol": -0.35, "PBEsol on the mesh": -0.32}, "η_in_HSE06": 0.66}], "agreement_between_methods": {"about": "Each is against HSE06. The overlap is 1 − Σ|s − s′|/Σ(|s| + |s′|) over all atoms, and is 1 where their spins are the same. The counts and the mean are over the shells above that have a principal value of 5 MHz or more in HSE06, and the mean is of the changes' sizes, in the principal value whose axis lies nearest to that of HSE06's largest. DD-PBE0 has nearly HSE06's share of exact exchange in this host, so their agreement is little test.", "DD-PBE0": {"overlap_of_the_atoms'_spins": 1.0, "shells_with_the_same_sign_of_a": "8 of 8", "same_strongest_shell": true, "mean_change_in_the_largest_principal_value_percent": 1}, "r²SCAN": {"overlap_of_the_atoms'_spins": 0.98, "shells_with_the_same_sign_of_a": "8 of 8", "same_strongest_shell": true, "mean_change_in_the_largest_principal_value_percent": 10}, "PBEsol": {"overlap_of_the_atoms'_spins": 0.94, "shells_with_the_same_sign_of_a": "7 of 8", "same_strongest_shell": true, "mean_change_in_the_largest_principal_value_percent": 21}}, "host_crystal": {"space_group": "P6_3mc", "primitive_cell_Å": ["3.1071 0.0000 0.0000", "-1.5536 2.6908 0.0000", "0.0000 0.0000 4.9789"], "supercell_matrix": [[-4, 0, 0], [1, -2, 2], [2, 5, 0]], "nearest_image_Å": 12.4}, "run_times": ["a rough start in PBEsol or PBEsol+U, an HSE06 relaxation, and the couplings in HSE06 and then in the three other methods, and in PBEsol on a mesh, in VASP (161 atoms): 1,809 s on 16 vCPUs (Intel Xeon)."]}